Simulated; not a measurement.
{"formula": "HfMn2B2", "space_group": "I4/mmm", "property": "plasma frequency and Fermi velocity", "method": {"name": "r²SCAN", "program": "The DFT code and BoltzTraP2 26.3.1", "known_error": "In our tests on 28 metals, its plasma frequencies missed the measured ones by 13% in the median and were mostly too high, most of all in the magnets Fe and FeSn, at 1.7 and 2.6 times the measured."}, "notes": ["BoltzTraP2 interpolated the bands from 338 irreducible k-points. The sums over the Fermi surface are at 300 K, without spin–orbit coupling. The plasma frequency is Drude's, unscreened. All electrons are taken to have one mean free path λ, which isn't calculated. Correlations that make electrons heavier are left out.", "These are the figures of the magnetic order that is given, and can change much with that order.", "The remaining notes are on the crystal's structure and ground state.", "r²SCAN can give a metal moments that are too large, or that the real one lacks, and can choose the wrong order."], "values": {"plasma_frequency_eV": 2.35, "rms_fermi_velocity_1e5_m_per_s": 2.2, "resistivity_times_mean_free_path_1e-16_ohm_m2": 21.2, "lowest_plasma_frequency_eV": 2.15, "highest_plasma_frequency_eV": 2.72, "resistivity_times_mean_free_path_along_best_axis_1e-16_ohm_m2": 16.1, "resistivity_times_mean_free_path_along_worst_axis_1e-16_ohm_m2": 25.2}, "structure": {"cell": {"a": 3.452, "c": 9.153}, "sites": [["Hf", "2a", 0, 0, 0], ["Mn", "4d", 0, 0.5, 0.25], ["B", "4e", 0, 0, 0.4013]], "relaxed_in": "r²SCAN", "starting_structure": "a calculated one from the Open Quantum Materials Database"}, "ground_state": {"method": "r²SCAN", "program": "dft", "energy_above_hull_meV_per_atom": 103, "magnetic_order": "antiferromagnetic"}, "notes_on_the_results": {"notes": ["The plasma frequency is 2.15 eV in the ab plane and 2.72 along c, with a root mean square of 2.35. On their own k-mesh, these sums have 0.48 states per eV and atom at the Fermi level.", "The resistivity times λ is 25.2 × 10⁻¹⁶ Ω m² in the ab plane and 16.1 along c, with a harmonic mean of 21.2."]}, "run_times": {"this_property": ["r²SCAN single point with band energies (5 atoms, 1,600 k-points, bands at 153 k-points, spin-polarised): 23 s on 4 vCPUs (AMD EPYC).", "r²SCAN single point with band energies, 2 runs (5 atoms, 1,600 k-points, spin-polarised): 11 s (bands at 338 k-points) and 12 s (bands at 320 k-points) on 16 vCPUs (AMD EPYC).", "BoltzTraP2, band interpolation and Boltzmann transport, 2 runs (5 atoms, 6 bands): 4 s (153 irreducible k-points) and 5 s (338 irreducible k-points) on 4 vCPUs (AMD EPYC).", "Together these used 8.3 vCPU-minutes."]}}